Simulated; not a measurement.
{"formula": "HgSe", "space_group": "P3_221", "property": "second-order optical susceptibility", "method": {"name": "r²SCAN perturbation theory to third order, for the electrons at low frequency with the ions held, on the structure from r²SCAN+rVV10", "program": "The DFT code, with our own scripts for the figures over directions", "known_error": "In our tests on CdTe, ZnGeP₂, GaAs and ZnO, whose gaps in r²SCAN are under 1.5 eV, the largest entries were 1.2, 1.2, 1.35 and 3.2 times those measured with infrared light (ZnO's by Zu et al., arXiv:2304.14532), and a smaller entry was far rougher."}, "notes": ["The response has local fields but no excitons, and keeps r²SCAN's own gap, which is about 1.1 eV on its k-mesh, though a mesh can miss the band edges.", "d is half of χ⁽²⁾, in Voigt's notation with x along a and z along c. Symmetry, and Kleinman's at low frequency, gives the entries that aren't listed, and all change sign in the inverted crystal.", "A powder's d is Kurtz and Perry's root mean square over orientations, which ignores phase matching. The largest d is a size, without its sign.", "The tests that give the known error had no compound of Hg.", "The values leave out spin–orbit coupling.", "The remaining notes are on the crystal's structure and ground state.", "Without spin–orbit coupling, a narrow gap in r²SCAN+rVV10 of a compound of Sb, Te, Hg or Tl can be too wide as well as too narrow."], "values": {"powder_d_pm_per_V": 22.5, "largest_d_with_pump_and_harmonic_polarised_alike_pm_per_V": 32.6, "light_polarised_for_that_d": "along a", "d_pm_per_V": {"d11": -32.6}, "refractive_indices_for_light_polarised": {"across c": 3.049, "along c": 3.43}, "miller_ratio_pm_per_V": 0.03}, "measured": ["Measured on HgSe (F-43m): refractive index 3.46 (at 589 nm)."], "structure": {"cell": {"a": 4.298, "c": 9.795}, "sites": [["Hg", "3a", 0.304, 0, "2/3"], ["Se", "3b", 0.4857, 0, "1/6"]], "relaxed_in": "r²SCAN+rVV10", "starting_structure": "a calculated one from the Materials Project"}, "ground_state": {"method": "r²SCAN+rVV10", "program": "dft", "energy_above_hull_meV_per_atom": 0, "magnetic_order": "none"}, "notes_on_the_results": {"notes": ["Miller's ratio is the powder's d over the cube of the mean linear susceptibility. The run bounds its own numerical error at 0.26 pm/V in an entry of d."]}, "run_times": {"this_property": ["r²SCAN DFPT Raman tensors and χ⁽²⁾ with their ground state (6 atoms, 108 k-points, 1,176-point k-mesh for the field's response in a reduced basis): 51 min on 16 vCPUs (Intel Xeon)."]}}